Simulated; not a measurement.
{"formula": "CsLiThBr6", "space_group": "P-31c", "property": "band gap", "method": {"name": "HSE06, without phonons or spin–orbit coupling, but for the values that name the coupling", "program": "dft"}, "notes": ["HSE06's band edges were sought on its k-mesh, at points where the ground state's bands lie at or near their edges, and where its own levels pointed to a narrower gap. So a place that symmetry doesn't fix is usually taken from those bands, and is only rough.", "The change that spin–orbit coupling makes to the gap is from HSE06 made self-consistent with it.", "Coordinates of k are in the reciprocal axes of the conventional cell."], "values": {"band_gap_eV": 5.62, "gap_type": "indirect, but nearly direct", "valence_top_at": "M", "conduction_bottom_at": "near k = (0.67, −0.33, 0.15)", "least_direct_gap_eV": 5.65, "least_direct_gap_at": "M", "band_gap_with_spin_orbit_eV": 5.46, "least_direct_gap_with_spin_orbit_eV": 5.49}, "structure": {"cell": {"a": 7.158, "c": 16.175}, "sites": [["Cs", "2b", 0, 0, 0], ["Li", "2c", "1/3", "2/3", 0.25], ["Th", "2d", "2/3", "1/3", 0.25], ["Br", "12i", 0.0098, 0.3706, 0.1497]], "relaxed_in": "r²SCAN+rVV10", "starting_structure": "a calculated one from the Alexandria database"}, "ground_state": {"method": "r²SCAN+rVV10", "program": "dft", "energy_above_hull_meV_per_atom": 54, "band_gap_eV": 4.54, "band_gap_with_spin_orbit_eV": 4.38, "magnetic_order": "none"}, "notes_on_the_results": {"notes": ["At their nearest, the two edges' k-points lie 0.30 Å⁻¹ apart."], "on_the_method": {"known_error": "In our tests on ten ionic halides to which it gave 4 to 6 eV, HSE06 was 1.1 to 2.6 eV narrower than the measured band gap."}}, "run_times": {"this_property": ["HSE06 single point with band energies, 2 runs (18 atoms): 28 s (12 k-points, bands at 3 k-points) and 33 s (9 k-points, bands at 2 k-points) on 16 vCPUs.", "HSE06+SOC single point with band energies (18 atoms, 9 k-points, bands at 2 k-points): 2.2 min on 32 vCPUs (Intel Xeon).", "Together these used 88 vCPU-minutes."]}}